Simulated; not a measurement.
{"formula": "Ca2IrCu3", "space_group": "R-3m", "property": "Mössbauer parameters", "of": {"nucleus": "193Ir"}, "method": {"name": "r²SCAN", "program": "dft", "known_error": "These runs use's own PAW data, which differ from the ground state's."}, "notes": ["Spin–orbit coupling is left out, which can move the gradients at and beside Ir. In our tests it moved some heavy elements' by next to nothing, and Bi's in Bi₂Se₃ by over half."], "values": {"sites": {"Ir": {"isomer_shift_mm_per_s": 0.96, "quadrupole_splitting_mm_per_s": -4.74, "Vzz_1e21_V_per_m2": -30.7, "asymmetry": 0, "Vzz_axis": "along c"}}}, "structure": {"cell": {"a": 5.127, "c": 13.243}, "sites": [["Ca", "6c", 0, 0, 0.3734], ["Ir", "3a", 0, 0, 0], ["Cu", "9d", 0.5, 0, 0.5]], "relaxed_in": "r²SCAN", "starting_structure": "a calculated one from the Alexandria database"}, "ground_state": {"method": "r²SCAN", "program": "dft", "energy_above_hull_meV_per_atom": 0, "magnetic_order": "none"}, "notes_on_the_results": {"notes": ["The parameters are for atoms at rest. Velocities are for the γ ray of 73 keV. The splitting has the sign of eQVzz, for the ground level's tabulated quadrupole moment Q of +751 mb (Stone, IAEA, INDC(NDS)-0833, 2021).", "By Löwdin's projections in the DFT code, Ir's d orbitals hold 8.36 electrons, and dxy + dx²−y² − (dxz + dyz)/2 − dz² is +0.15, with z along the axis of Vzz. These counts move charge from anions to cations, so they compare only between sites with like neighbours, and to about 0.03 electron. A positive imbalance makes Vzz more positive, but uneven p orbitals, which aren't counted, often outweigh it.", "The isomer shift is against Ir metal, from the density at the nucleus by a straight line that is fitted to the measured shifts of 7 sites. So few sites make the known error itself unsure, and five of them are complex ions, which we calculated in salts of our own choice."]}, "run_times": {"this_property": ["r²SCAN single point with electric field gradients (6 atoms, 16×16×16 k-mesh): 51 s on 4 vCPUs (Intel Xeon).", "r²SCAN single point with electric field gradients on a coarser k-mesh as a check (6 atoms, 2,000 k-points): 55 s on 4 vCPUs (Intel Xeon).", "r²SCAN single point (6 atoms, 1,024 k-points): 18 s on 4 vCPUs (AMD EPYC).", "Together these used 8.3 vCPU-minutes."]}}